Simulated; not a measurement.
{"formula": "LiFe(HPO3)2", "space_group": "I-42d", "property": "relaxed structure and formation energy", "method": {"name": "r²SCAN+U (U = 2.5 eV on Fe)", "program": "dft", "known_error": "On oxides and halides with a U in our tests, it missed measured formation enthalpies by 0.03 eV per atom and volumes by 1% on average. Its competing phases and elements may have used any of our builds. Put on one zero, their energies agreed within 0.13 meV per atom in nine of ten, but about one magnetic run in fifty ended in another state."}, "notes": ["The hull is built from a list of measured and predicted phases of these elements, in the same method. Most of those were relaxed by a learned potential and then loosely by DFT, which in a few left the potential's cell as it was.", "The energies of the metals with a U, and of O₂, F₂ and Cl₂, each have a shift that is fitted to measured formation enthalpies.", "A label such as O1 counts that element's sites, in the structure's order.", "The formation energy is relative to bcc Li, Fe's fitted energy, H₂ molecules, black P (measured enthalpies usually start from red P or else from white P, which lies higher) and O₂'s fitted energy.", "Our list of phases has no other structure of this formula, so none was compared.", "In our tests on oxides, the gap in r²SCAN with a U missed measured ones by 0.5 eV on average, and was about as often too wide as too narrow.", "r²SCAN+U can choose the wrong magnetic order, or give one to a crystal that really has none."], "values": {"formation_energy_eV_per_atom": -1.909, "energy_above_hull_meV_per_atom": 43, "band_gap_eV": 3.01, "gap_is_direct": true, "least_direct_gap_eV": 3.01, "density_g_per_cm3": 2.64, "volume_Å3_per_atom": 11.7, "magnetic_order": "antiferromagnetic", "kind_of_order_is_decided_in_this_method": true, "net_moment_μB_per_formula_unit": 0.0, "dimensions_of_bonding": 3, "is_polar": false, "nearest_neighbours_Å": {"H–P": 1.4, "P–O": 1.52, "Li–O": 1.96, "Fe–O": 1.98}, "neighbours": {"Li": "6 O (2 at 1.96, 2 at 2.01 and 2 at 2.75 Å) [2 more O at 3.27 Å]", "Fe": "6 O (2 at 1.98, 2 at 2.02 and 2 at 2.05 Å) [FeO₆ octahedron, angles 82 to 97°]", "H": "1 P at 1.40 Å", "P": "1 H at 1.40 Å and 3 O (1 at 1.52 and 2 at 1.54 Å)", "O1": "1 P at 1.54 Å, 2 Li at 1.96 and 2.75 Å and 1 Fe at 2.05 Å", "O2": "1 P at 1.52 Å and 1 Fe at 1.98 Å (P–O–Fe 136°)", "O3": "1 P at 1.54 Å, 1 Li at 2.01 Å and 1 Fe at 2.02 Å"}, "shortest_distances_of_other_pairs_Å": {"Li–P": 2.9, "Li–Fe": 2.97}, "lowest_mixture_of_other_formulas": [{"formula": "Li2Fe3(P2O7)2", "space_group": "P2_1/c", "share_of_atoms": 0.359, "formation_energy_eV_per_atom": -2.342, "structure_is_from": "the Materials Project"}, {"formula": "LiH2PO4", "space_group": "Pna2_1", "share_of_atoms": 0.292, "formation_energy_eV_per_atom": -2.031, "structure_is_from": "the Materials Project"}, {"formula": "PH3", "space_group": "Pnma", "share_of_atoms": 0.125, "formation_energy_eV_per_atom": -0.032, "structure_is_from": "our own calculations"}, {"formula": "Fe2P2O7", "space_group": "P2_1/c", "share_of_atoms": 0.115, "formation_energy_eV_per_atom": -2.231, "structure_is_from": "the Materials Project"}, {"formula": "LiFePO4", "space_group": "Pnma", "share_of_atoms": 0.109, "formation_energy_eV_per_atom": -2.363, "structure_is_from": "the Materials Project"}], "energy_above_that_mixture_meV_per_atom": 43}, "measured": ["Measured at an unlisted temperature: a = 10.594 Å and c = 9.971 Å (Inorganic Chemistry, 2015; COD 4343376). The relaxed volume is 0.3% larger. In the measured cell, the relaxed fractional coordinates put every atom but H within 0.03 Å of its measured place, and every H within 0.16 Å. A measured place of H is often rough, above all where it was found with X-rays, which hardly see H and put it too near the atom that it is bonded to.", "Measured: volume 11.66 Å³/atom (293 K, diffraction)."], "structure": {"cell": {"a": 10.606, "c": 9.981}, "sites": [["Li", "8d", 0.0619, 0.25, 0.125], ["Fe", "8d", 0.7823, 0.25, 0.125], ["H", "16e", 0.0682, 0.6195, 0.8382], ["P", "16e", 0.0534, 0.7499, 0.8486], ["O", "16e", 0.0725, 0.7121, 0.2541], ["O", "16e", 0.0777, 0.2158, 0.7999], ["O", "16e", 0.1563, 0.688, 0.4875]], "relaxed_in": "r²SCAN+U (U = 2.5 eV on Fe)", "before_relaxation": {"source": "a measured one from the Crystallography Open Database", "space_group": "I-42d", "cell": {"a": 10.594, "c": 9.971}, "sites": [["Li", "8d", 0.0627, 0.25, 0.125], ["Fe", "8d", 0.7819, 0.25, 0.125], ["H", "16e", 0.056, 0.6264, 0.841], ["P", "16e", 0.0537, 0.7489, 0.8487], ["O", "16e", 0.0741, 0.7121, 0.2543], ["O", "16e", 0.0774, 0.2164, 0.8017], ["O", "16e", 0.1556, 0.6902, 0.4886]]}}, "notes_on_the_results": {"notes": ["DFT reaches this structure both by itself and after a learned potential has taken the relaxation's first steps. No distortion of lower symmetry was looked for, except any that an order of spins or orbitals brings, so the crystal may be unstable against one.", "Through its 6 O, Li shares edges with 3 Fe and 2 P, and corners with 4 Li (Li–O–Li 155°) and 2 P. Through its 6 O, Fe shares edges with 3 Li, and corners with 6 P. Through its 1 H and 3 O, P shares an edge with 1 Li, and corners with 1 Li and 3 Fe.", "The relaxed crystal is itself among the listed phases, one from the Materials Project, and the Materials Project or the COD lists a sample in its space group.", "Occupations of the d shells' natural orbitals, out of 1 for each spin, with U = 2.5 eV on Fe: Fe, majority 1.00 × 2, 0.99 × 3 and minority 0.24, 0.22, 0.09, 0.08, 0.07.", "The band gap is direct, at the zone-boundary point k = (1, 0, 0). The conduction bands are as low at Γ, to within 0.01 eV. Here k is in the reciprocal axes of the conventional cell."]}, "run_times": {"relaxation_and_ground_state": ["The learned potential PET-OMat, first guess at the structure, which DFT may not use (48 atoms): 15 s on 4 vCPUs (AMD EPYC).", "r²SCAN+U single point, 14 runs (spin-polarised): from 14 s (48 atoms, 3×3×3 k-mesh) to 36 s (96 atoms, 16 k-points, light settings) on 16 vCPUs, summing to 5.4 min.", "r²SCAN+U relaxation, 2 runs (48 atoms, spin-polarised, 7 steps): 29 s (16 k-points) and 32 s (3×3×3 k-mesh) on 16 vCPUs.", "r²SCAN+U single point (48 atoms, 3×3×3 k-mesh, light settings): 2.9 min on 4 vCPUs (AMD EPYC).", "r²SCAN+U single point with band energies, 2 runs (48 atoms, 4×4×4 k-mesh, spin-polarised): 46 s (bands at 8 k-points) and 86 s (bands at 37 k-points) on 16 vCPUs (AMD EPYC).", "Together these used 2.5 vCPU-hours."]}}